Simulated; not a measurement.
{"material": "amorphous Zr₆₈Nb₂₂B₁₀", "nominal_atomic_percent": {"B": 10.0, "Nb": 22.0, "Zr": 68.0}, "how_its_cells_were_made": "The learned potential PET-MAD-S 1.6 cooled 6 melts of about 100 atoms (starting temperature 3800 to 4500 K) at 100 to 120 K/ps, with its pressure corrected to DFT's, to 45% of their starting temperature, and then to 300 K in a few ps. VASP, in r²SCAN at one k-point, without spin, then relaxed each glass's atoms and volume at 0 K. So fast a quench leaves more disorder than a real glass has, and the composition may really crystallise or unmix.", "cell": "Number 3 of 6. One cell's values scatter about the glass's.", "atoms_in_the_cell": {"B": 10, "Nb": 22, "Zr": 68}, "structure": {"method": "A learned potential's quench, relaxed in r²SCAN by VASP.", "cubic_cell_side_angstrom": 12.704, "positions_angstrom": {"B": [[3.55, 0.68, 4.45], [1.67, 0.88, 1.39], [12.18, 7.42, 11.29], [0.55, 0.82, 9.14], [10.11, 4.89, 5.25], [12.45, 10.29, 12.27], [11.41, 1.04, 12.26], [1.56, 7.22, 8.69], [10.15, 0.98, 11.01], [11.31, 12.0, 3.11]], "Nb": [[6.67, 8.4, 6.88], [7.95, 5.65, 8.46], [11.0, 10.21, 8.12], [5.27, 6.1, 6.51], [8.15, 3.59, 6.67], [7.24, 9.24, 4.46], [0.51, 8.3, 0.47], [0.82, 4.84, 8.7], [1.98, 3.96, 11.53], [9.88, 9.0, 5.74], [6.03, 7.51, 0.44], [10.78, 12.33, 5.4], [3.18, 4.09, 6.74], [3.3, 5.44, 8.99], [0.04, 7.31, 3.69], [5.27, 1.8, 3.34], [6.9, 10.66, 12.23], [9.06, 8.27, 8.39], [0.06, 12.05, 7.28], [11.43, 6.87, 6.04], [5.67, 3.89, 5.16], [8.43, 6.35, 5.93]], "Zr": [[0.92, 9.23, 6.97], [3.46, 8.68, 8.41], [9.75, 11.98, 0.24], [3.23, 2.7, 1.18], [4.49, 5.33, 11.78], [5.75, 3.64, 8.5], [10.48, 0.87, 8.19], [11.07, 4.35, 2.83], [8.27, 9.0, 1.42], [2.3, 10.52, 12.6], [9.98, 5.64, 10.73], [10.54, 9.22, 11.35], [7.21, 4.63, 11.27], [2.25, 11.75, 8.88], [4.79, 0.06, 0.31], [12.11, 2.53, 10.32], [8.92, 2.85, 9.64], [6.97, 2.61, 1.06], [4.13, 8.84, 5.19], [2.06, 9.23, 3.0], [3.31, 6.06, 4.04], [5.49, 11.78, 4.59], [2.04, 7.02, 11.07], [4.87, 2.47, 11.24], [8.19, 5.67, 1.11], [9.81, 2.97, 12.61], [1.33, 5.32, 1.81], [10.83, 4.48, 7.73], [2.77, 2.91, 4.15], [7.44, 0.84, 11.43], [4.41, 1.41, 6.56], [3.09, 12.17, 2.55], [0.06, 2.55, 0.95], [10.05, 1.32, 2.58], [3.56, 7.32, 1.3], [1.88, 6.67, 6.36], [11.95, 12.01, 10.56], [9.7, 7.1, 3.59], [9.11, 11.07, 3.58], [7.04, 0.74, 8.18], [5.07, 11.06, 7.31], [7.88, 7.79, 11.15], [12.65, 12.04, 1.19], [0.73, 9.41, 10.13], [7.14, 12.43, 2.02], [11.18, 9.51, 1.91], [2.47, 11.64, 5.61], [4.54, 9.2, 11.26], [11.82, 7.28, 8.91], [5.21, 9.84, 1.99], [6.33, 6.9, 3.59], [2.63, 2.27, 9.12], [9.02, 11.59, 9.93], [8.19, 4.01, 3.69], [7.73, 1.19, 5.04], [1.85, 0.78, 11.64], [8.3, 11.06, 6.75], [5.25, 4.71, 2.06], [0.22, 4.53, 5.11], [12.43, 5.09, 11.82], [10.62, 2.46, 5.4], [4.76, 12.41, 10.12], [6.72, 10.1, 9.36], [10.89, 6.78, 0.81], [12.4, 10.32, 4.46], [5.67, 6.98, 9.36], [0.78, 2.1, 6.88], [0.43, 0.85, 3.84]]}}, "density": {"method": "The volume that VASP's r²SCAN gave after the learned potential's quench.", "known_error": "Against 31 measured amorphous metals it was 3% high on average, and its root-mean-square error in a change was 9%.", "g_per_cm3": 6.77}, "resistivity": {"method": "Calculated by the Kubo–Greenwood formula, in r²SCAN without spin, by our plane-wave PAW DFT code, at 500 eV on a shifted 3×3×3 mesh. The formula's delta function is broadened to a half-width of 0.1 eV at 1/e of its height. The conductivity is averaged over the axes. The structure is VASP's relaxed one, with no thermal motion, so the temperature enters only by the Fermi function. Spin–orbit coupling, localisation beyond the cell, and a real sample's impurities, voids and surfaces are left out.", "known_error": "It narrowly missed our bar on 93 measured amorphous metals with under 40% of Mn, Fe and Co. It was about 10% low on average, and the root-mean-square error of the logarithm was 26% (32% among films), against 53% for one constant. By a split made afterwards, the 71 that are based on transition metals give 21% against 28%, with 83% of clearly different pairs in the right order, where our bar is 85%. All ten that measure over 300 µΩ cm came out at 0.4 to 0.7 of that. Only one of the 93 held nitrogen, and none was a boride or phosphide of an early transition metal.", "at_300_k_microohm_cm": 153.0, "at_other_broadenings_microohm_cm": {"0.05 eV": 147.0, "0.2 eV": 153.0, "0.4 eV": 144.0}, "notes_on_the_results": {"cautions": ["Among the checked alloys that were calculated at 100 to 200 µΩ cm, one constant did as well as this method (22%), so a small difference from another such alloy may not be real."]}}, "density_of_states": {"method": "Our sums over the same levels, in r²SCAN without spin, by our plane-wave PAW DFT code, each broadened by exp(−x²/s²) with s = 0.15 eV, and counting both spins.", "known_error": "It wasn't checked against measurements. A measured Sommerfeld coefficient is larger than the bare one, by the electrons' coupling to vibrations and spins.", "at_the_fermi_level_per_ev_and_atom": 0.99}, "run_times": ["r²SCAN ground state and Kubo–Greenwood sums in our DFT code (100 atoms): 408 s on 16 vCPUs (AMD EPYC)."]}